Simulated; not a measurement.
{"formula": "C10H24N2O2", "space_group": "P2_1", "property": "relaxed structure and formation energy", "method": {"name": "r²SCAN+rVV10", "program": "dft", "known_error": "On molecular and organic crystals with hydrogen in our tests, none with a Hubbard U, it put 14 formation energies 0.1 eV per atom below their measured enthalpies, and made volumes 5% too small, on average. Its competing phases and elements may have used any of our builds. Put on one zero, their energies agreed within 0.13 meV per atom in nine of ten, but about one magnetic run in fifty ended in another state."}, "notes": ["The hull is built from a list of measured and predicted phases of these elements, in the same method. Most of those were relaxed by a learned potential and then loosely by DFT, which in a few left the potential's cell as it was.", "The formation energy leaves out zero-point energy, which matters with so much hydrogen, and in our tests those of compounds rich in N–H bonds lay 0.06 to 0.19 eV per atom below their measured enthalpies.", "The cohesive energy is relative to free atoms, and not to free molecules.", "An organic compound can lie far above the hull and still keep, since its bonds change only over high barriers.", "The groups are judged by their atoms' distances, and leave out bonds to metals.", "A label such as C1 counts that element's sites, in the structure's order.", "The formation energy is relative to graphite, H₂ molecules, O₂ molecules and N₂ molecules.", "Our list of phases has no other structure of this formula, so none was compared.", "In a crystal of molecules, the gap in r²SCAN+rVV10 was typically 35 to 45% narrower than by G₀W₀ in our tests."], "structure": {"cell": {"a": 6.976, "b": 7.939, "c": 10.134, "beta": 95.12}, "sites": [["C", "2a", -0.0078, -0.0042, 0.0728], ["C", "2a", 0.05, 0.1376, 0.2971], ["C", "2a", 0.0799, 0.6252, 0.8321], ["C", "2a", 0.2006, 0.6112, 0.5492], ["C", "2a", 0.225, 0.2448, 0.2754], ["C", "2a", 0.2728, 0.6841, 0.4243], ["C", "2a", 0.3336, 1, 0.7634], ["C", "2a", 0.461, 0.2986, 0.7777], ["C", "2a", 0.4681, 0.3281, 0.9267], ["C", "2a", 0.4957, 0.6148, 0.2552], ["H", "2a", 0.0581, 0.2247, 0.482], ["H", "2a", -0.0129, 0.8686, 0.1141], ["H", "2a", 0.0987, 0.0096, 0.3269], ["H", "2a", 0.0953, 0.4962, 0.0221], ["H", "2a", 0.0897, 0.7498, 0.8788], ["H", "2a", 0.1408, 0.0205, 0.0526], ["H", "2a", 0.1248, 0.923, 0.6366], ["H", "2a", 0.1527, 0.4808, 0.5305], ["H", "2a", 0.1586, 0.6772, 0.3428], ["H", "2a", 0.1724, 0.3704, 0.2442], ["H", "2a", 0.2258, 0.5919, 0.8109], ["H", "2a", 0.3004, 0.1911, 0.1944], ["H", "2a", 0.308, 0.8177, 0.4421], ["H", "2a", 0.3219, 0.6077, 0.6252], ["H", "2a", 0.2878, 1.0183, 0.8632], ["H", "2a", 0.3199, 0.3321, 0.7287], ["H", "2a", 0.3557, 0.2585, 0.9718], ["H", "2a", 0.3921, 0.3793, 0.3998], ["H", "2a", 0.3756, 0.5727, 0.1852], ["H", "2a", 0.3797, 0.8686, 0.7559], ["H", "2a", 0.3931, 0.7877, 0.0246], ["H", "2a", 0.4501, 0.4611, 0.9503], ["H", "2a", 0.4338, 0.8811, 0.2636], ["H", "2a", 0.4474, 0.1149, 0.5443], ["O", "2a", 0.1794, 1.0344, 0.6663], ["O", "2a", 0.3499, 0.2572, 0.3922], ["N", "2a", 0.0464, 0.7151, 0.5949], ["N", "2a", 0.4386, 0.5862, 0.3892]], "relaxed_in": "r²SCAN+rVV10", "before_relaxation": {"source": "a measured one from the Crystallography Open Database", "space_group": "P2_1", "cell": {"a": 7.157, "b": 8.44, "c": 10.193, "beta": 95.63}, "sites": [["C", "2a", 0.0003, 0, 0.066], ["C", "2a", 0.0489, 0.1163, 0.2974], ["C", "2a", 0.0776, 0.6014, 0.8306], ["C", "2a", 0.1989, 0.5857, 0.5521], ["C", "2a", 0.2165, 0.2203, 0.2782], ["C", "2a", 0.2657, 0.6472, 0.4261], ["C", "2a", 0.3535, 0.9689, 0.7597], ["C", "2a", 0.463, 0.2549, 0.7683], ["C", "2a", 0.4627, 0.2887, 0.9136], ["C", "2a", 0.4875, 0.5822, 0.2614], ["H", "2a", 0.036, 0.1977, 0.473], ["H", "2a", 0.0407, 0.9001, 0.104], ["H", "2a", 0.0935, 0.0107, 0.3254], ["H", "2a", 0.0952, 0.4823, 0.0054], ["H", "2a", 0.1016, 0.7066, 0.8667], ["H", "2a", 0.1052, 0.0528, 0.0334], ["H", "2a", 0.145, 0.9007, 0.639], ["H", "2a", 0.1508, 0.4789, 0.5381], ["H", "2a", 0.1655, 0.6389, 0.3552], ["H", "2a", 0.173, 0.3241, 0.248], ["H", "2a", 0.197, 0.5573, 0.8112], ["H", "2a", 0.2866, 0.1744, 0.2109], ["H", "2a", 0.3002, 0.758, 0.4366], ["H", "2a", 0.3038, 0.5814, 0.6199], ["H", "2a", 0.3162, 0.9826, 0.848], ["H", "2a", 0.3398, 0.2789, 0.7244], ["H", "2a", 0.3623, 0.2313, 0.9477], ["H", "2a", 0.376, 0.3447, 0.4], ["H", "2a", 0.3812, 0.5527, 0.1981], ["H", "2a", 0.3962, 0.8606, 0.7514], ["H", "2a", 0.4197, 0.7562, 0.041], ["H", "2a", 0.4453, 0.4002, 0.9265], ["H", "2a", 0.4471, 0.8244, 0.2679], ["H", "2a", 0.481, 0.0787, 0.549], ["O", "2a", 0.1972, 0.9973, 0.6659], ["O", "2a", 0.3357, 0.2366, 0.3964], ["N", "2a", 0.0506, 0.6877, 0.5967], ["N", "2a", 0.4292, 0.5546, 0.3932]]}}, "values": {"formation_energy_eV_per_atom": -0.262, "energy_above_hull_meV_per_atom": 105, "cohesive_energy_eV_per_atom": 4.17, "band_gap_eV": 5.17, "gap_is_direct": false, "least_direct_gap_eV": 5.23, "density_g_per_cm3": 1.21, "volume_Å3_per_atom": 7.36, "magnetic_order": "none", "covalent_groups_of_non_metals_per_formula_unit": {"C10H24N2O2": 1}, "dimensions_of_bonding": 0, "is_polar": true, "nearest_neighbours_Å": {"H–O": 1.0, "H–N": 1.02, "C–H": 1.09}, "neighbours": {"C1 and C9": "3 H at 1.09 Å and 1 C at 1.52 Å", "C2 and C10": "1 H at 1.10 Å, 1 N at 1.47 Å and 2 C at 1.52 to 1.53 Å", "C3 and C8": "2 H at 1.09 to 1.10 Å (106 to 107° apart) and 2 C at 1.52 to 1.53 Å (C–C–C 112°)", "C4 and C6": "2 H at 1.09 to 1.10 Å (108° apart), 1 N at 1.46 Å and 1 C at 1.52 Å (N–C–C 109 to 111°)", "C5 and C7": "2 H at 1.10 Å (108° apart), 1 O at 1.41 to 1.42 Å and 1 C at 1.52 Å (O–C–C 111°)", "H1": "1 N at 1.02 Å, facing 1 O at 2.49 Å (N–H···O 134°)", "H2, H3, H4, H5, H6, H8, H9, H10, H11, H12, H13, H14, H15, H16, H17, H19, H20, H21, H22 and H23": "1 C at 1.09 to 1.10 Å", "H7": "1 O at 1.00 Å, facing 1 N at 1.78 Å (O–H···N 174°)", "H18": "1 O at 1.01 Å, facing 1 N at 1.68 Å (O–H···N 171°)", "H24": "1 N at 1.02 Å, facing 1 O at 1.98 Å (N–H···O 146°)", "O1 and O2": "1 H at 1.00 to 1.01 Å and 1 C at 1.41 to 1.42 Å", "N1 and N2": "1 H at 1.02 Å and 2 C at 1.46 to 1.47 Å (C–N–C 113 to 115°)"}, "lowest_mixture_of_other_formulas": [{"formula": "CH4", "space_group": "I-43m", "share_of_atoms": 0.461, "formation_energy_eV_per_atom": -0.258, "structure_is_from": "the Materials Project"}, {"formula": "NH3·H2O", "space_group": "Pbca", "share_of_atoms": 0.368, "formation_energy_eV_per_atom": -0.675}, {"formula": "C", "share_of_atoms": 0.171}], "energy_above_that_mixture_meV_per_atom": 105}, "measured": ["Measured at 294 K: a = 7.157 Å, b = 8.440 Å, c = 10.193 Å and β = 95.63° (Bai et al., Acta Crystallographica E, 2007; COD 2211954). The relaxed volume is 8.8% smaller. In the measured cell, the relaxed fractional coordinates put every atom but H within 0.29 Å of its measured place, and every H within 0.65 Å. A measured place of H is often rough, above all where it was found with X-rays, which hardly see H and put it too near the atom that it is bonded to."], "notes_on_the_results": {"notes": ["DFT reaches this structure both by itself and after a learned potential has taken the relaxation's first steps. No distortion of lower symmetry was looked for, except any that an order of spins or orbitals brings, so the crystal may be unstable against one.", "Its volume ends 9% smaller than in the measured structure from which it began. The calculation leaves out thermal and zero-point expansion.", "The strongest bonds, judged by their lengths, form separate C₁₀H₂₄O₂N₂ groups, and the shortest contact between those is H–N at 1.68 Å. Between atoms other than H it is O–N at 2.68 Å.", "No moments survive from a start with parallel spins.", "The band gap is indirect, from a point near k = (0.06, 0.42, −0.25) to the zone-boundary point k = (0, 0, 0.5). The least direct gap lies at the zone-boundary point k = (0, 0, 0.5). Here k is in the reciprocal axes of the conventional cell."]}, "run_times": {"relaxation_and_ground_state": ["The learned potential PET-MAD, first guess at the structure, which DFT may not use (76 atoms): 48 s on 4 vCPUs (AMD EPYC).", "r²SCAN+rVV10 single point, 2 runs (76 atoms, spin-polarised): 22 s (16 k-points) and 25 s (24 k-points) on 16 vCPUs (Intel Xeon).", "r²SCAN+rVV10 relaxation, 4 runs (76 atoms): from 9 s (12 k-points, 3 steps) to 34 s (12 k-points, 10 steps) on 16 vCPUs, summing to 84 s.", "r²SCAN+rVV10 single point with band energies, 2 runs (76 atoms, 24 k-points): 35 s (bands at 26 k-points) and 49 s (bands at 53 k-points) on 16 vCPUs (Intel Xeon).", "Together these used 61 vCPU-minutes."]}}